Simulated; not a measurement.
{"series": "Guests making the same hops into vacancies of amorphous W₄N: hop 1, between sites of W", "what_changes": "the guest", "about": "These values are gathered from the members' own records, and the series may have further members that aren't given here. A pair of members is compared in the methods that have both. The methods disagree on it if two put it in opposite orders, each by more than any stated margin, and it's otherwise too close to tell if one is within that margin. Signs are counted likewise. A percentage is null where the mean size is within the margin. Agreement between methods doesn't show that they're right.", "quantities": [{"quantity": "the energy of putting the guest on that site, against both elements, in eV", "methods_and_checks": ["Plane-wave PAW DFT, on paths that a learned potential proposed, in cells of 100 to 120 atoms that learned potentials quenched. The other methods are single points on them, and PBEsol's and RPBE's are scaled to their own volumes. This sort of host hasn't been checked. In metallic glasses, changes between guests in the main method's mean activation over the host's own atom missed those in measured activation energies of diffusion by 105% of their size. Sites differ, and one guest's barriers in one host scatter by a median 60% of their mean."], "members": [{"member": "Li", "r²SCAN": 1.14, "PBEsol": 1.14, "RPBE": 1.08}, {"member": "Be", "r²SCAN": -0.05, "PBEsol": -0.01, "RPBE": -0.04}, {"member": "B", "r²SCAN": 0.75, "PBEsol": 0.67, "RPBE": 0.73}, {"member": "Na", "r²SCAN": 3.97, "PBEsol": 4.05, "RPBE": 4.06}, {"member": "Mg", "r²SCAN": 1.18, "PBEsol": 1.27, "RPBE": 1.24}, {"member": "Al", "r²SCAN": -0.76, "PBEsol": -0.62, "RPBE": -0.61}, {"member": "Si", "r²SCAN": -0.99, "PBEsol": -1.11, "RPBE": -0.86}, {"member": "P", "r²SCAN": -0.53, "PBEsol": -0.8, "RPBE": -0.38}, {"member": "K", "r²SCAN": 7.93, "PBEsol": 7.54, "RPBE": 7.97}, {"member": "Ti", "r²SCAN": -0.61, "PBEsol": -0.54, "RPBE": -0.49}, {"member": "V", "r²SCAN": -0.62, "PBEsol": -0.53, "RPBE": -0.53}, {"member": "Cr"}, {"member": "Mn"}, {"member": "Fe"}, {"member": "Co"}, {"member": "Ni"}, {"member": "Cu", "r²SCAN": 0.6, "PBEsol": 0.56, "RPBE": 0.63}, {"member": "Zn", "r²SCAN": 0.36, "PBEsol": 0.39, "RPBE": 0.51}, {"member": "Ga", "r²SCAN": -0.23, "PBEsol": -0.22, "RPBE": -0.03}, {"member": "Ge", "r²SCAN": -0.09, "PBEsol": -0.26, "RPBE": 0.03}, {"member": "Y", "r²SCAN": 2.91, "PBEsol": 2.66, "RPBE": 2.79}, {"member": "Zr", "r²SCAN": 0.79, "PBEsol": 0.74, "RPBE": 0.77}, {"member": "Nb", "r²SCAN": 0.09, "PBEsol": 0.13, "RPBE": 0.11}, {"member": "Mo", "r²SCAN": 0.03, "PBEsol": 0.02, "RPBE": 0.03}, {"member": "Ru", "r²SCAN": -0.14, "PBEsol": -0.16, "RPBE": -0.14}, {"member": "Rh", "r²SCAN": -0.2, "PBEsol": -0.28, "RPBE": -0.2}, {"member": "Pd", "r²SCAN": 0.51, "PBEsol": 0.3, "RPBE": 0.47}, {"member": "Ag", "r²SCAN": 2.12, "PBEsol": 1.85, "RPBE": 2.09}, {"member": "In", "r²SCAN": 1.5, "PBEsol": 1.51, "RPBE": 1.78}, {"member": "Sn", "r²SCAN": 1.05, "PBEsol": 1.04, "RPBE": 1.26}, {"member": "Sb", "r²SCAN": 1.18, "PBEsol": 1.05, "RPBE": 1.33}, {"member": "La", "r²SCAN": 4.52, "PBEsol": 3.99, "RPBE": 4.32}, {"member": "Hf", "r²SCAN": 0.37, "PBEsol": 0.41, "RPBE": 0.47}, {"member": "Ta", "r²SCAN": -0.17, "PBEsol": -0.08, "RPBE": -0.1}, {"member": "Re", "r²SCAN": -0.36, "PBEsol": -0.31, "RPBE": -0.31}, {"member": "Ir", "r²SCAN": -0.56, "PBEsol": -0.58, "RPBE": -0.53}, {"member": "Pt", "r²SCAN": -0.29, "PBEsol": -0.37, "RPBE": -0.25}, {"member": "Au", "r²SCAN": 1.28, "PBEsol": 1.06, "RPBE": 1.28}, {"member": "Bi", "r²SCAN": 3.14, "PBEsol": 2.87, "RPBE": 3.2}]}, {"quantity": "the guest's binding to the vacancy, positive where they attract, in eV", "methods_and_checks": ["Plane-wave PAW DFT, on paths that a learned potential proposed, in cells of 100 to 120 atoms that learned potentials quenched. The other methods are single points on them, and PBEsol's and RPBE's are scaled to their own volumes. This sort of host hasn't been checked. In metallic glasses, changes between guests in the main method's mean activation over the host's own atom missed those in measured activation energies of diffusion by 105% of their size. Sites differ, and one guest's barriers in one host scatter by a median 60% of their mean."], "members": [{"member": "Li", "note": "The pair falls from its start with hardly any barrier, so that is no resting place."}, {"member": "Be", "r²SCAN": -0.34, "PBEsol": -0.34, "RPBE": -0.32}, {"member": "B", "r²SCAN": -0.27, "PBEsol": -0.28, "RPBE": -0.25}, {"member": "Na", "note": "The guest's places with and without the vacancy are 1.9 Å apart, so the difference between two sites would count as binding."}, {"member": "Mg", "note": "The pair falls from its start with hardly any barrier, so that is no resting place."}, {"member": "Al", "r²SCAN": -0.16, "PBEsol": -0.11, "RPBE": -0.12}, {"member": "Si", "r²SCAN": -0.06, "PBEsol": -0.05, "RPBE": -0.05}, {"member": "P", "r²SCAN": 0.28, "PBEsol": 0.17, "RPBE": 0.3}, {"member": "K", "note": "The guest's places with and without the vacancy are 1.6 Å apart, so the difference between two sites might count as binding."}, {"member": "Ti", "r²SCAN": -0.06, "PBEsol": -0.07, "RPBE": -0.06}, {"member": "V", "r²SCAN": -0.19, "PBEsol": -0.19, "RPBE": -0.17}, {"member": "Cr"}, {"member": "Mn"}, {"member": "Fe"}, {"member": "Co"}, {"member": "Ni"}, {"member": "Cu", "r²SCAN": -0.2, "PBEsol": -0.18, "RPBE": -0.16}, {"member": "Zn", "r²SCAN": -0.11, "PBEsol": -0.08, "RPBE": -0.06}, {"member": "Ga", "r²SCAN": 0.02, "PBEsol": 0.05, "RPBE": 0.06}, {"member": "Ge", "r²SCAN": 0.17, "PBEsol": 0.18, "RPBE": 0.19}, {"member": "Y", "note": "The guest's places with and without the vacancy are 1.6 Å apart, so the difference between two sites might count as binding."}, {"member": "Zr", "r²SCAN": 0.71, "PBEsol": 0.64, "RPBE": 0.62}, {"member": "Nb", "r²SCAN": 0.15, "PBEsol": 0.13, "RPBE": 0.11}, {"member": "Mo", "r²SCAN": 0.0, "PBEsol": -0.01, "RPBE": -0.01}, {"member": "Ru", "r²SCAN": 0.06, "PBEsol": 0.04, "RPBE": 0.05}, {"member": "Rh", "r²SCAN": 0.08, "PBEsol": 0.07, "RPBE": 0.07}, {"member": "Pd", "r²SCAN": 0.07, "PBEsol": 0.06, "RPBE": 0.07}, {"member": "Ag", "r²SCAN": 0.19, "PBEsol": 0.17, "RPBE": 0.21}, {"member": "In", "r²SCAN": 0.59, "PBEsol": 0.6, "RPBE": 0.61}, {"member": "Sn", "r²SCAN": 0.66, "PBEsol": 0.67, "RPBE": 0.66}, {"member": "Sb", "r²SCAN": 0.76, "PBEsol": 0.76, "RPBE": 0.75}, {"member": "La", "note": "The guest's places with and without the vacancy are 1.5 Å apart, so the difference between two sites might count as binding."}, {"member": "Hf", "r²SCAN": 0.47, "PBEsol": 0.45, "RPBE": 0.44}, {"member": "Ta", "r²SCAN": 0.1, "PBEsol": 0.1, "RPBE": 0.09}, {"member": "Re", "r²SCAN": 0.01, "PBEsol": 0.0, "RPBE": 0.0}, {"member": "Ir", "r²SCAN": 0.14, "PBEsol": 0.13, "RPBE": 0.13}, {"member": "Pt", "r²SCAN": 0.16, "PBEsol": 0.15, "RPBE": 0.15}, {"member": "Au", "r²SCAN": 0.24, "PBEsol": 0.23, "RPBE": 0.25}, {"member": "Bi", "r²SCAN": 1.26, "PBEsol": 1.23, "RPBE": 1.22}]}, {"quantity": "the hop's barrier, in eV", "methods_and_checks": ["Plane-wave PAW DFT, on paths that a learned potential proposed, in cells of 100 to 120 atoms that learned potentials quenched. The other methods are single points on them, and PBEsol's and RPBE's are scaled to their own volumes. This sort of host hasn't been checked. In metallic glasses, changes between guests in the main method's mean activation over the host's own atom missed those in measured activation energies of diffusion by 105% of their size. Sites differ, and one guest's barriers in one host scatter by a median 60% of their mean."], "members": [{"member": "Li", "note": "The guest hardly rests at its start, as its path rises by under 0.05 eV, on the band or in the single points."}, {"member": "Be", "r²SCAN": 0.85, "PBEsol": 0.78, "RPBE": 0.8}, {"member": "B", "r²SCAN": 0.13, "PBEsol": 0.14, "RPBE": 0.1}, {"member": "Na", "note": "From both sites the guest relaxed to within 1 Å of one place, so it makes no hop between them."}, {"member": "Mg", "note": "The guest hardly rests at its start, as its path rises by under 0.05 eV, on the band or in the single points."}, {"member": "Al", "r²SCAN": 0.7, "PBEsol": 0.6, "RPBE": 0.61}, {"member": "Si", "r²SCAN": 0.82, "PBEsol": 0.73, "RPBE": 0.71}, {"member": "P", "r²SCAN": 0.33, "PBEsol": 0.33, "RPBE": 0.3}, {"member": "K", "note": "From both sites the guest relaxed to within 1 Å of one place, so it makes no hop between them."}, {"member": "Ti", "r²SCAN": 0.56, "PBEsol": 0.5, "RPBE": 0.52}, {"member": "V", "r²SCAN": 1.15, "PBEsol": 1.08, "RPBE": 1.07}, {"member": "Cr"}, {"member": "Mn"}, {"member": "Fe"}, {"member": "Co"}, {"member": "Ni"}, {"member": "Cu", "r²SCAN": 0.78, "PBEsol": 0.78, "RPBE": 0.68}, {"member": "Zn", "r²SCAN": 0.5, "PBEsol": 0.5, "RPBE": 0.42}, {"member": "Ga", "r²SCAN": 0.58, "PBEsol": 0.52, "RPBE": 0.48}, {"member": "Ge", "r²SCAN": 0.59, "PBEsol": 0.53, "RPBE": 0.49}, {"member": "Y", "note": "From both sites the guest relaxed to within 1 Å of one place, so it makes no hop between them."}, {"member": "Zr", "r²SCAN": 0.13, "PBEsol": 0.07, "RPBE": 0.11}, {"member": "Nb", "r²SCAN": 0.63, "PBEsol": 0.56, "RPBE": 0.6}, {"member": "Mo", "r²SCAN": 1.26, "PBEsol": 1.17, "RPBE": 1.18}, {"member": "Ru", "r²SCAN": 1.78, "PBEsol": 1.7, "RPBE": 1.64}, {"member": "Rh", "r²SCAN": 1.45, "PBEsol": 1.43, "RPBE": 1.31}, {"member": "Pd", "r²SCAN": 0.86, "PBEsol": 0.9, "RPBE": 0.76}, {"member": "Ag", "r²SCAN": 0.3, "PBEsol": 0.36, "RPBE": 0.25}, {"member": "In", "r²SCAN": 0.31, "PBEsol": 0.29, "RPBE": 0.24}, {"member": "Sn", "r²SCAN": 0.5, "PBEsol": 0.43, "RPBE": 0.39}, {"member": "Sb", "r²SCAN": 0.68, "PBEsol": 0.58, "RPBE": 0.55}, {"member": "La", "note": "From both sites the guest relaxed to within 1 Å of one place, so it makes no hop between them."}, {"member": "Hf", "r²SCAN": 0.22, "PBEsol": 0.14, "RPBE": 0.17}, {"member": "Ta", "r²SCAN": 0.8, "PBEsol": 0.71, "RPBE": 0.74}, {"member": "W", "r²SCAN": 1.49, "PBEsol": 1.36, "RPBE": 1.4}, {"member": "Re", "r²SCAN": 1.99, "PBEsol": 1.85, "RPBE": 1.85}, {"member": "Ir", "r²SCAN": 1.92, "PBEsol": 1.86, "RPBE": 1.75}, {"member": "Pt", "r²SCAN": 1.3, "PBEsol": 1.3, "RPBE": 1.17}, {"member": "Au", "r²SCAN": 0.58, "PBEsol": 0.62, "RPBE": 0.5}, {"member": "Bi", "r²SCAN": 0.37, "PBEsol": 0.31, "RPBE": 0.28}]}, {"quantity": "the energy of forming the vacancy beside the guest and making the hop, over that for the host's own atom, in eV", "methods_and_checks": ["Plane-wave PAW DFT, on paths that a learned potential proposed, in cells of 100 to 120 atoms that learned potentials quenched. The other methods are single points on them, and PBEsol's and RPBE's are scaled to their own volumes. This sort of host hasn't been checked. In metallic glasses, changes between guests in the main method's mean activation over the host's own atom missed those in measured activation energies of diffusion by 105% of their size. Sites differ, and one guest's barriers in one host scatter by a median 60% of their mean."], "members": [{"member": "Li", "note": "The guest hardly rests at its start, as its path rises by under 0.05 eV, on the band or in the single points."}, {"member": "Be", "r²SCAN": -0.3, "PBEsol": -0.25, "RPBE": -0.28}, {"member": "B", "r²SCAN": -1.09, "PBEsol": -0.95, "RPBE": -1.04}, {"member": "Na", "note": "From both sites the guest relaxed to within 1 Å of one place, so it makes no hop between them."}, {"member": "Mg", "note": "The guest hardly rests at its start, as its path rises by under 0.05 eV, on the band or in the single points."}, {"member": "Al", "r²SCAN": -0.63, "PBEsol": -0.65, "RPBE": -0.66}, {"member": "Si", "r²SCAN": -0.61, "PBEsol": -0.58, "RPBE": -0.64}, {"member": "P", "r²SCAN": -1.44, "PBEsol": -1.2, "RPBE": -1.39}, {"member": "K", "note": "From both sites the guest relaxed to within 1 Å of one place, so it makes no hop between them."}, {"member": "Ti", "r²SCAN": -0.87, "PBEsol": -0.8, "RPBE": -0.82}, {"member": "V", "r²SCAN": -0.15, "PBEsol": -0.1, "RPBE": -0.15}, {"member": "Cr"}, {"member": "Mn"}, {"member": "Fe"}, {"member": "Co"}, {"member": "Ni"}, {"member": "Cu", "r²SCAN": -0.52, "PBEsol": -0.4, "RPBE": -0.56}, {"member": "Zn", "r²SCAN": -0.89, "PBEsol": -0.79, "RPBE": -0.92}, {"member": "Ga", "r²SCAN": -0.93, "PBEsol": -0.89, "RPBE": -0.97}, {"member": "Ge", "r²SCAN": -1.07, "PBEsol": -1.02, "RPBE": -1.09}, {"member": "Y", "note": "From both sites the guest relaxed to within 1 Å of one place, so it makes no hop between them."}, {"member": "Zr", "r²SCAN": -2.08, "PBEsol": -1.93, "RPBE": -1.9}, {"member": "Nb", "r²SCAN": -1.01, "PBEsol": -0.93, "RPBE": -0.91}, {"member": "Mo", "r²SCAN": -0.23, "PBEsol": -0.19, "RPBE": -0.2}, {"member": "Ru", "r²SCAN": 0.23, "PBEsol": 0.29, "RPBE": 0.19}, {"member": "Rh", "r²SCAN": -0.13, "PBEsol": -0.01, "RPBE": -0.16}, {"member": "Pd", "r²SCAN": -0.7, "PBEsol": -0.53, "RPBE": -0.7}, {"member": "Ag", "r²SCAN": -1.38, "PBEsol": -1.18, "RPBE": -1.36}, {"member": "In", "r²SCAN": -1.77, "PBEsol": -1.67, "RPBE": -1.77}, {"member": "Sn", "r²SCAN": -1.65, "PBEsol": -1.6, "RPBE": -1.66}, {"member": "Sb", "r²SCAN": -1.58, "PBEsol": -1.54, "RPBE": -1.59}, {"member": "La", "note": "From both sites the guest relaxed to within 1 Å of one place, so it makes no hop between them."}, {"member": "Hf", "r²SCAN": -1.75, "PBEsol": -1.68, "RPBE": -1.67}, {"member": "Ta", "r²SCAN": -0.79, "PBEsol": -0.76, "RPBE": -0.74}, {"member": "Re", "r²SCAN": 0.49, "PBEsol": 0.5, "RPBE": 0.45}, {"member": "Ir", "r²SCAN": 0.29, "PBEsol": 0.36, "RPBE": 0.23}, {"member": "Pt", "r²SCAN": -0.35, "PBEsol": -0.22, "RPBE": -0.38}, {"member": "Au", "r²SCAN": -1.15, "PBEsol": -0.97, "RPBE": -1.14}, {"member": "Bi", "r²SCAN": -2.38, "PBEsol": -2.28, "RPBE": -2.34}]}]}